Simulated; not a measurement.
{"material": "amorphous Hf₇₆Al₂₄ oxide", "nominal_atomic_percent": {"Al": 8.33, "Hf": 26.39, "O": 65.28}, "how_its_cells_were_made": "The learned potential PET-MAD-S 1.6 cooled 6 melts of about 98 atoms (starting temperature 4100 to 4400 K) at 90 to 97 K/ps, with its pressure corrected to DFT's, to 45% of their starting temperature, and then to 300 K in a few ps. VASP, in r²SCAN+rVV10 without spin, then relaxed each glass's atoms and volume at 0 K. Springs kept the hot anions from pairing. So fast a quench leaves more disorder than a real glass has, and the composition may really crystallise or unmix.", "cell": "Number 4 of 6. One cell's values scatter about the glass's.", "atoms_in_the_cell": {"Al": 8, "Hf": 26, "O": 64}, "structure": {"method": "A learned potential's quench, last relaxed in r²SCAN+rVV10 by our DFT code.", "cubic_cell_side_angstrom": 10.623, "positions_angstrom": {"Al": [[10.06, 8.88, 8.87], [6.56, 0.22, 3.59], [9.34, 3.99, 8.21], [9.1, 2.11, 4.36], [4.54, 6.11, 6.47], [0.85, 9.75, 3.71], [0.52, 5.64, 3.63], [4.07, 2.99, 6.28]], "Hf": [[2.99, 5.61, 1.57], [0.7, 1.7, 7.18], [7.25, 9.02, 0.65], [0.09, 8.02, 1.09], [3.26, 0.27, 5.03], [1.67, 4.78, 6.22], [3.3, 0.37, 8.51], [1.0, 0.59, 0.11], [1.59, 2.66, 3.12], [6.62, 5.4, 1.17], [3.37, 7.67, 4.17], [5.79, 9.38, 6.55], [5.55, 1.53, 0.41], [4.27, 4.08, 9.53], [9.92, 3.29, 1.08], [7.99, 6.91, 6.83], [1.07, 7.74, 6.62], [8.29, 0.73, 9.31], [0.85, 5.71, 9.71], [6.5, 2.13, 7.18], [4.92, 2.94, 3.42], [8.97, 10.22, 6.04], [3.58, 9.41, 1.43], [7.15, 5.07, 4.42], [5.24, 7.49, 9.36], [8.41, 8.01, 3.56]], "O": [[8.34, 3.6, 4.76], [7.27, 0.16, 7.1], [2.48, 4.56, 10.27], [1.33, 9.43, 2.01], [2.81, 6.78, 6.13], [3.75, 4.66, 5.7], [1.46, 1.3, 8.98], [9.88, 9.39, 4.32], [1.27, 2.16, 1.22], [1.79, 8.86, 4.97], [9.68, 1.62, 10.49], [3.57, 9.55, 3.48], [7.27, 0.41, 0.52], [4.44, 9.26, 8.14], [10.17, 4.21, 9.8], [0.06, 3.62, 7.16], [3.95, 7.4, 2.2], [10.1, 1.3, 5.6], [10.01, 2.31, 2.9], [6.84, 9.33, 2.74], [2.24, 6.14, 3.43], [0.97, 3.98, 4.48], [6.29, 5.73, 6.09], [4.53, 1.11, 6.9], [8.25, 9.32, 9.46], [5.74, 2.93, 5.3], [5.7, 4.69, 2.97], [6.51, 7.85, 7.84], [1.15, 8.76, 8.25], [0.38, 6.21, 5.38], [5.17, 8.98, 0.19], [4.41, 5.98, 8.28], [4.17, 0.66, 1.58], [3.28, 3.67, 2.39], [5.35, 10.56, 4.87], [5.12, 3.49, 7.76], [8.53, 5.46, 7.92], [6.34, 1.37, 9.1], [8.2, 4.23, 1.22], [4.88, 7.81, 5.52], [1.75, 6.87, 0.59], [10.25, 7.01, 2.86], [1.56, 0.72, 3.89], [1.19, 5.99, 7.85], [7.52, 8.77, 5.46], [7.96, 0.76, 4.51], [10.14, 7.22, 9.91], [9.85, 0.15, 7.91], [8.31, 2.57, 8.02], [2.42, 2.94, 6.99], [8.89, 8.59, 1.63], [5.68, 3.54, 0.33], [3.37, 2.21, 4.58], [9.55, 8.29, 7.1], [6.2, 1.7, 2.61], [7.3, 6.49, 2.74], [0.65, 4.61, 2.0], [6.89, 7.03, 10.53], [3.96, 1.96, 9.7], [2.7, 10.09, 10.32], [4.67, 5.8, 0.23], [10.5, 9.64, 10.46], [2.15, 0.28, 6.71], [8.51, 6.45, 4.93]]}}, "density": {"method": "The volume that VASP's r²SCAN+rVV10 gave after the learned potential's quench.", "known_error": "It was 4% from the measured density (root mean square) in 45 oxide glasses and dense films.", "g_per_cm3": 8.15}, "thermal_conductivity": {"method": "Calculated by the harmonic theory of Allen and Feldman, in r²SCAN+rVV10 without spin, by our plane-wave PAW DFT code. That relaxed the cell's atoms again at its volume, to 0.003 eV/Å, and found its force constants by perturbation theory, at 500 eV and Γ. They were interpolated to 4×4×4 wavevectors, with the long-ranged forces of the Born charges. A mode's diffusivity sums its couplings to the others by the heat flux, and we gave that sum's delta function a Gaussian's standard deviation of 1.2 meV, which is four spacings of the lower half of the modes. The modes have Bose–Einstein statistics, and the structure is frozen at every temperature. Anharmonicity, the long free paths of sound waves, any electrons' heat and a film's interfaces are left out.", "known_error": "It usually reads low, and it failed its check on films. For about 55 bulk oxide glasses at room temperature, it gave a median 0.8 of the measured value, and 0.65 to 1.1 for eight in ten. About a quarter of those were measured as diffusivities, which we multiplied by our own heat capacities. For 19 oxide and nitride films the median was 0.8 too, but that range was 0.5 to 1.6, and it predicted the changes between one laboratory's films no better than assuming none. In–Zn and In–Ga–Zn oxides read 0.45 to 0.75, and no oxide of Hf or Zr could be checked. Other temperatures are nearly unchecked, and the cold values can be much lower still, as Si₃N₄'s was at 100 K.", "at_300_k_w_per_m_k": 0.766, "along_x_y_and_z_at_300_k_w_per_m_k": [0.74, 0.772, 0.785], "by_temperature_w_per_m_k": {"100 K": 0.359, "150 K": 0.504, "200 K": 0.618, "250 K": 0.703, "300 K": 0.766, "400 K": 0.845, "500 K": 0.89, "600 K": 0.917}}, "dielectric_response": {"method": "Perturbation theory in r²SCAN+rVV10 by our DFT code, on a shifted 2×2×2 mesh, with the ions' part from the harmonic modes at Γ. One soft mode can dominate that part in a cell.", "known_error": "These weren't themselves checked against measurements. In 356 oxide cells both constants were a median 2% above those of a method in VASP, whose static constant erred by about 25% against measured oxides. That one was 1.6 to 1.8 times too high for five of nine films with much La or Zr, and only 0.4 to 0.6 of the four highest measured constants, those of Nb₂O₅, SrTa₂O₆, LaLuO₃ and a bismuth borate.", "electronic_dielectric_constant": 4.0, "static_dielectric_constant": 14.9, "mean_born_charges_e": {"Al": 3.06, "Hf": 4.84, "O": -2.35}}, "run_times": ["r²SCAN+rVV10 relaxation, perturbation theory with a field and Allen–Feldman sums in our DFT code (98 atoms): 794 s on 16 vCPUs (AMD EPYC)."]}